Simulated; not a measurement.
{"formula": "C10H11NO4S", "space_group": "P-1", "property": "electric field gradients and quadrupole couplings", "method": {"name": "r²SCAN+rVV10", "program": "dft", "known_error": "In our tests on 74 crystals, 83 quadrupole couplings of various elements lay typically 10% from the measured ones, and within 25% four times in five, though small ones can be far off."}, "notes": ["The gradients are for atoms at rest. Vzz is the tensor's principal value of largest size. A coupling is the size of eQVzz/h, for the isotope's tabulated quadrupole moment Q (Stone, IAEA, INDC(NDS)-0833, 2021). A site's number counts its element's sites in the structure's order.", "Our tests had no ²H, and no ¹⁴N in a molecule. Where water or a CH₃, NH₃ or NH₄ group turns, a measured coupling is an average, and can be far smaller.", "The remaining notes are on the crystal's structure and ground state.", "In a crystal of molecules, the gap in r²SCAN+rVV10 was typically 35 to 45% narrower than by G₀W₀ in our tests."], "caution": "Some of these results are doubtful; see the notes after them.", "values": {"sites": {"C1": {"Vzz_1e21_V_per_m2": 3.22, "asymmetry": 0.23}, "C2": {"Vzz_1e21_V_per_m2": 1.28, "asymmetry": 0.28}, "C3": {"Vzz_1e21_V_per_m2": 3.16, "asymmetry": 0.16}, "C4": {"Vzz_1e21_V_per_m2": -2.68, "asymmetry": 0.57}, "C5": {"Vzz_1e21_V_per_m2": -3.11, "asymmetry": 0.67}, "C6": {"Vzz_1e21_V_per_m2": 3.17, "asymmetry": 0.12}, "C7": {"Vzz_1e21_V_per_m2": 3.25, "asymmetry": 0.26}, "C8": {"Vzz_1e21_V_per_m2": 2.79, "asymmetry": 0.5}, "C9": {"Vzz_1e21_V_per_m2": 3.93, "asymmetry": 0.81}, "C10": {"Vzz_1e21_V_per_m2": 1.33, "asymmetry": 0.36}, "H1": {"Vzz_1e21_V_per_m2": 2.79, "asymmetry": 0.04, "isotope": "2H", "quadrupole_coupling_size_MHz": 0.193, "highest_NQR_line_MHz": 0.146}, "H2": {"Vzz_1e21_V_per_m2": 2.82, "asymmetry": 0.04, "isotope": "2H", "quadrupole_coupling_size_MHz": 0.195, "highest_NQR_line_MHz": 0.148}, "H3": {"Vzz_1e21_V_per_m2": 2.74, "asymmetry": 0.04, "isotope": "2H", "quadrupole_coupling_size_MHz": 0.19, "highest_NQR_line_MHz": 0.144}, "H4": {"Vzz_1e21_V_per_m2": 2.9, "asymmetry": 0.03, "isotope": "2H", "quadrupole_coupling_size_MHz": 0.2, "highest_NQR_line_MHz": 0.152}, "H5": {"Vzz_1e21_V_per_m2": 2.78, "asymmetry": 0.06, "isotope": "2H", "quadrupole_coupling_size_MHz": 0.192, "highest_NQR_line_MHz": 0.147}, "H6": {"Vzz_1e21_V_per_m2": 2.88, "asymmetry": 0.06, "isotope": "2H", "quadrupole_coupling_size_MHz": 0.199, "highest_NQR_line_MHz": 0.152}, "H7": {"Vzz_1e21_V_per_m2": 2.82, "asymmetry": 0.03, "isotope": "2H", "quadrupole_coupling_size_MHz": 0.195, "highest_NQR_line_MHz": 0.148}, "H8": {"Vzz_1e21_V_per_m2": 2.84, "asymmetry": 0.04, "isotope": "2H", "quadrupole_coupling_size_MHz": 0.196, "highest_NQR_line_MHz": 0.149}, "H9": {"Vzz_1e21_V_per_m2": 2.43, "asymmetry": 0.15, "isotope": "2H", "quadrupole_coupling_size_MHz": 0.168, "highest_NQR_line_MHz": 0.132}, "H10": {"Vzz_1e21_V_per_m2": 2.77, "asymmetry": 0.04, "isotope": "2H", "quadrupole_coupling_size_MHz": 0.191, "highest_NQR_line_MHz": 0.145}, "H11": {"Vzz_1e21_V_per_m2": 2.81, "asymmetry": 0.03, "isotope": "2H", "quadrupole_coupling_size_MHz": 0.194, "highest_NQR_line_MHz": 0.147}, "O1": {"Vzz_1e21_V_per_m2": -22.4, "asymmetry": 0.65, "isotope": "17O", "quadrupole_coupling_size_MHz": 13.9, "highest_NQR_line_MHz": 3.88}, "O2": {"Vzz_1e21_V_per_m2": -13.7, "asymmetry": 0.28, "isotope": "17O", "quadrupole_coupling_size_MHz": 8.45, "highest_NQR_line_MHz": 2.5}, "O3": {"Vzz_1e21_V_per_m2": -22.4, "asymmetry": 0.65, "isotope": "17O", "quadrupole_coupling_size_MHz": 13.9, "highest_NQR_line_MHz": 3.89}, "O4": {"Vzz_1e21_V_per_m2": 12.7, "asymmetry": 0.27, "isotope": "17O", "quadrupole_coupling_size_MHz": 7.84, "highest_NQR_line_MHz": 2.32}, "N": {"Vzz_1e21_V_per_m2": -2.55, "asymmetry": 0.01, "Vzz_axis": "at 62° to its shortest bond (to O)", "isotope": "14N", "quadrupole_coupling_size_MHz": 1.26, "highest_NQR_line_MHz": 0.948}, "S": {"Vzz_1e21_V_per_m2": -27.7, "asymmetry": 0.54, "isotope": "33S", "quadrupole_coupling_size_MHz": 46.5, "highest_NQR_line_MHz": 24.4}}}, "structure": {"cell": {"a": 6.747, "b": 9.439, "c": 9.223, "alpha": 65.02, "beta": 86.2, "gamma": 88.13}, "sites": [["C", "2i", 0.0574, 0.4146, 0.2176], ["C", "2i", 0.0463, 0.8458, 0.3706], ["C", "2i", 0.0901, 0.2792, 0.9015], ["C", "2i", 0.109, 0.6899, 0.1354], ["C", "2i", 0.1396, 0.552, 0.8193], ["C", "2i", 0.182, 0.5371, 0.1934], ["C", "2i", 0.2156, 0.4006, 0.88], ["C", "2i", 0.2599, 0.8455, 0.3085], ["C", "2i", 0.3686, 0.696, 0.4076], ["C", "2i", 0.3707, 0.9919, 0.2858], ["H", "2i", -0.0352, 0.9423, 0.2833], ["H", "2i", -0.0278, 0.7363, 0.3967], ["H", "2i", 0.0448, 0.8623, 0.4811], ["H", "2i", 0.1121, 0.2957, 0.2625], ["H", "2i", 0.1457, 0.1602, 0.9462], ["H", "2i", 0.3369, 0.5136, 0.218], ["H", "2i", 0.2909, 0.0955, 0.2071], ["H", "2i", 0.3692, 0.3781, 0.9103], ["H", "2i", 0.3775, 0.4013, 0.5526], ["H", "2i", 0.3777, 0.9962, 0.402], ["H", "2i", 0.4783, 0.0045, 0.7648], ["O", "2i", 0.2033, 0.8147, 0.7323], ["O", "2i", 0.279, 0.5731, 0.4861], ["O", "2i", 0.443, 0.6511, 0.8322], ["O", "2i", 0.4367, 0.293, 0.6024], ["N", "2i", 0.2709, 0.6813, 0.793], ["S", "2i", 0.272, 0.8447, 0.1048]], "relaxed_in": "r²SCAN+rVV10", "starting_structure": "a measured one from the Crystallography Open Database"}, "ground_state": {"method": "r²SCAN+rVV10", "program": "dft", "energy_above_hull_meV_per_atom": 304, "magnetic_order": "none"}, "notes_on_the_results": {"notes": ["By Löwdin's projections, N's p orbital along the axis of Vzz holds 1.13 electrons, and the two across it 1.06 each on average. These counts move charge from anions to cations, so they compare only between sites with like neighbours, and to about 0.03 electron. In our tests an imbalance of under 0.2 electron followed the gradient poorly.", "Where the asymmetry is near 1, Vzz's sign and axis say little.", "The remaining notes are on the crystal's structure and ground state.", "Its volume ends 8% smaller than in the measured structure from which it began. The calculation leaves out thermal and zero-point expansion."]}, "run_times": {"this_property": ["r²SCAN+rVV10 single point with electric field gradients (54 atoms, 80 k-points): 34 s on 16 vCPUs (Intel Xeon).", "r²SCAN+rVV10 single point (54 atoms, 80 k-points): 37 s on 16 vCPUs (AMD EPYC).", "Together these used 19 vCPU-minutes."]}}